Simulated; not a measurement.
{"material": "amorphous Bi₆₂Ti₃₁Zn₇ oxide", "family": "optical oxide films and glasses", "design": {"base": "Bi", "second": "Zn", "second_percent": 7, "third": "Ti", "third_percent": 31, "fourth": null, "fourth_percent": 0}, "nominal_atomic_percent": {"Bi": 23.66, "O": 61.83, "Ti": 11.83, "Zn": 2.67}, "method": "One cell of this glass, which learned potentials quenched from the melt and DFT then relaxed. One cell's values scatter about the glass's. Springs kept the hot anions from pairing. So fast a quench leaves more disorder than a real glass has, and the composition may really crystallise or unmix. VASP then calculated the cells in r²SCAN+rVV10 at one k-point, without spin. A cell counts as relaxed if no force is over 0.15 eV/Å. A learned potential proposes how the ions follow a strain or a field, and directions in which it slides are pinned. That can leave one cell's modulus a fifth too high. The moduli are Voigt's averages, an upper bound. Neighbours are counted within 1.32 times the cation's usual distance to its three nearest anions, and their means are over the cations. The mean bond length averages each kind of bond's median. The formation energy is from the elements' crystals and molecules, whose runs had their own cutoff and k-meshes, with no correction. The electrons' responses are plain r²SCAN's. The spectrum is of independent electrons on a finer mesh, with the empty bands raised by HSE06's shift. Tauc's line is fitted where α is 30,000 to 200,000 per cm, and no gap is given where it ends well below the cells' lowest transitions. The index is at 633 nm, from ε∞ in a finite field, with that spectrum's dispersion.", "check_against_measurements": {"summary": "Against measurements on dense films and bulk glasses of oxides and oxynitrides, this method's mean error, and its root-mean-square error in a change, were: density 1% low and 5% (45 cases); Young's modulus 18% low and 21% (29 cases); index 1% high and 3% (34 cases); dielectric constant κ 3% low and 37% (76 cases); Tauc gap 13% low and 23% (31 cases, and 1 with no value). Over amorphous materials of all sorts, they were 1% high and 2% for 50 bond lengths, and 1% high and 13% for 53 coordination numbers. No formation energy or thermal conductivity was compared.", "properties": {"density": {"bar": "met", "least_change_taken_as_resolved": "12%"}, "Young's modulus": {"bar": "missed, with an error in a change of 21% (23% among films), against a bar of 11% and 64% for predicting no change", "least_change_taken_as_resolved": "26%"}, "refractive index": {"bar": "missed, with an error in a change of 4.1% among films, against a bar of 3.5% and 19% for predicting no change", "least_change_taken_as_resolved": "7%"}, "dielectric constant κ": {"bar": "missed, with an error in a change of 37% (45% among films), against a bar of 15% and 90% for predicting no change", "least_change_taken_as_resolved": "57%"}, "Tauc gap": {"bar": "missed, with an error in a change of 23%, against a bar of 9% and 39% for predicting no change", "least_change_taken_as_resolved": "26%"}, "mean bond length": {"bar": "missed, with an error in a change of 2.7% among films, against a bar of 2% and 22% for predicting no change", "least_change_taken_as_resolved": "4%"}, "mean coordination number": {"bar": "missed, with an error in a change of 13% (15% among films), against a bar of 10% and 69% for predicting no change", "least_change_taken_as_resolved": "17%"}}}, "atoms_in_the_cell": {"Bi": 24, "O": 63, "Ti": 12, "Zn": 3}, "density_g_per_cm3": 7.42, "youngs_modulus_gpa": 63.267, "mean_coordination": 5.231, "mean_bond_length_angstrom": 2.176, "formation_energy_ev_per_atom": -2.042, "bulk_modulus_gpa": 55.353, "shear_modulus_gpa": 24.157, "hse06_gap_between_levels_at_gamma_ev": 3.613, "failures": ["It gave no response to a field. Its Born charges missed their sum rule by over 0.1 e an atom, as a stalled run's can, and it is left out."], "structure_from_the_learned_potential": {"cubic_cell_side_angstrom": 11.545, "positions_angstrom": {"Bi": [[6.507, 6.174, 11.107], [9.438, 9.571, 7.235], [1.774, 11.301, 4.775], [0.731, 4.637, 1.835], [7.049, 7.076, 6.699], [0.175, 8.539, 9.975], [1.847, 1.246, 11.186], [10.567, 5.516, 7.552], [10.43, 10.933, 2.086], [2.845, 8.601, 7.452], [3.823, 7.814, 4.182], [1.671, 5.537, 9.925], [5.354, 9.703, 10.935], [5.373, 4.599, 3.503], [8.944, 5.597, 4.165], [7.183, 1.021, 9.563], [5.603, 4.172, 8.361], [8.238, 2.896, 1.827], [2.37, 3.089, 7.629], [7.571, 8.533, 2.832], [9.942, 1.849, 7.563], [0.43, 7.83, 3.75], [5.128, 0.645, 2.475], [9.802, 6.54, 0.583]], "O": [[5.952, 3.552, 1.698], [3.282, 6.641, 5.962], [8.275, 6.292, 2.079], [8.91, 1.943, 10.8], [9.041, 0.07, 8.874], [3.233, 1.466, 5.208], [9.684, 8.803, 9.169], [5.798, 3.387, 10.351], [6.287, 6.115, 8.982], [2.107, 7.487, 9.288], [2.685, 10.943, 6.976], [10.845, 4.637, 0.254], [11.053, 6.172, 2.504], [9.626, 8.867, 2.679], [0.224, 6.719, 5.613], [2.191, 9.032, 4.824], [1.153, 5.102, 7.346], [3.169, 11.299, 3.078], [7.347, 9.517, 7.268], [4.692, 6.243, 2.285], [7.763, 3.819, 3.758], [3.04, 3.997, 5.805], [10.225, 0.823, 4.074], [7.241, 10.877, 10.867], [11.191, 6.495, 9.396], [4.15, 9.69, 8.765], [10.622, 3.622, 8.772], [7.331, 7.115, 4.426], [0.392, 0.777, 6.704], [1.123, 1.764, 3.687], [8.507, 5.325, 10.876], [7.909, 3.009, 7.759], [5.899, 2.91, 5.54], [8.072, 1.269, 5.883], [2.241, 10.787, 0.08], [3.587, 3.453, 3.047], [5.536, 0.135, 4.644], [0.02, 0.585, 9.462], [2.483, 0.736, 9.124], [0.852, 10.207, 2.472], [2.069, 6.392, 3.677], [3.483, 4.429, 8.805], [7.235, 8.167, 11.28], [7.646, 10.049, 4.534], [10.012, 10.372, 11.439], [5.1, 8.98, 5.799], [10.335, 3.338, 2.757], [5.626, 0.038, 7.15], [4.347, 7.427, 11.266], [4.819, 10.352, 1.43], [3.605, 4.779, 0.245], [7.636, 0.999, 2.505], [0.881, 4.084, 4.529], [9.881, 3.247, 5.632], [4.281, 1.98, 7.646], [11.216, 1.059, 0.548], [7.765, 5.088, 6.085], [1.568, 6.356, 0.484], [2.869, 8.352, 1.915], [4.975, 0.276, 9.98], [0.708, 9.595, 8.167], [3.816, 1.83, 0.557], [9.115, 7.49, 6.752]], "Ti": [[6.293, 10.265, 5.871], [10.946, 2.498, 4.205], [3.428, 6.697, 0.984], [1.15, 11.426, 8.04], [10.182, 0.505, 10.664], [1.76, 5.609, 5.555], [2.432, 2.957, 4.307], [4.695, 3.389, 0.296], [4.969, 1.424, 5.944], [7.791, 3.087, 5.929], [4.153, 11.528, 8.447], [2.615, 10.134, 1.736]], "Zn": [[8.285, 0.359, 4.231], [8.501, 9.445, 10.539], [9.641, 3.797, 10.43]]}}, "structure_relaxed_by_dft": {"cubic_cell_side_angstrom": 11.499, "positions_angstrom": {"Bi": [[6.442, 6.137, 11.101], [9.426, 9.503, 7.172], [1.747, 11.256, 4.716], [0.734, 4.573, 1.837], [6.95, 7.112, 6.697], [0.192, 8.509, 9.939], [1.743, 1.23, 11.128], [10.52, 5.501, 7.508], [10.37, 10.94, 2.137], [2.802, 8.547, 7.379], [3.863, 7.776, 4.154], [1.641, 5.475, 9.892], [5.324, 9.622, 10.836], [5.424, 4.58, 3.511], [8.906, 5.67, 4.168], [7.123, 1.048, 9.558], [5.574, 4.157, 8.322], [8.283, 2.929, 1.76], [2.356, 3.083, 7.57], [7.582, 8.514, 2.789], [9.852, 1.843, 7.511], [0.485, 7.804, 3.605], [5.078, 0.631, 2.371], [9.774, 6.497, 0.555]], "O": [[5.955, 3.529, 1.671], [3.305, 6.626, 5.939], [8.217, 6.316, 2.082], [8.84, 1.937, 10.812], [9.035, 0.087, 8.902], [3.217, 1.46, 5.218], [9.634, 8.75, 9.125], [5.752, 3.327, 10.323], [6.247, 6.12, 8.961], [2.085, 7.447, 9.249], [2.677, 10.891, 6.96], [10.794, 4.568, 0.247], [10.96, 6.085, 2.517], [9.674, 8.79, 2.777], [0.248, 6.737, 5.529], [2.206, 8.992, 4.804], [1.158, 5.115, 7.304], [3.158, 11.305, 3.025], [7.321, 9.482, 7.262], [4.696, 6.235, 2.254], [7.756, 3.839, 3.737], [3.07, 4.013, 5.752], [10.251, 0.778, 4.164], [7.201, 10.847, 10.876], [11.11, 6.453, 9.386], [4.161, 9.637, 8.698], [10.603, 3.588, 8.716], [7.228, 7.119, 4.4], [0.426, 0.856, 6.72], [1.144, 1.758, 3.649], [8.446, 5.269, 10.857], [7.873, 3.028, 7.734], [5.862, 2.939, 5.448], [7.974, 1.292, 5.869], [2.139, 10.703, 0.04], [3.649, 3.377, 3.026], [5.513, 0.146, 4.604], [0.076, 0.522, 9.536], [2.481, 0.775, 9.067], [0.869, 10.24, 2.515], [2.116, 6.268, 3.628], [3.461, 4.427, 8.789], [7.217, 8.124, 11.29], [7.669, 10.045, 4.532], [9.958, 10.301, 11.44], [5.138, 8.942, 5.746], [10.324, 3.269, 2.761], [5.626, 0.054, 7.12], [4.285, 7.383, 11.237], [4.694, 10.245, 1.373], [3.526, 4.724, 0.263], [7.778, 0.997, 2.423], [0.873, 4.036, 4.548], [9.825, 3.256, 5.622], [4.298, 1.993, 7.61], [11.137, 1.058, 0.596], [7.655, 5.091, 6.067], [1.5, 6.321, 0.508], [2.758, 8.296, 1.946], [4.938, 0.268, 9.953], [0.672, 9.55, 8.092], [3.831, 1.763, 0.626], [9.067, 7.445, 6.672]], "Ti": [[6.304, 10.26, 5.828], [10.937, 2.486, 4.23], [3.371, 6.654, 1.014], [1.159, 11.384, 8.01], [10.092, 0.457, 10.638], [1.753, 5.605, 5.485], [2.467, 2.938, 4.282], [4.659, 3.353, 0.324], [4.978, 1.428, 5.897], [7.755, 3.139, 5.872], [4.14, 11.48, 8.394], [2.601, 10.093, 1.691]], "Zn": [[8.269, 0.416, 4.212], [8.447, 9.409, 10.484], [9.588, 3.765, 10.35]]}}, "run_times": ["melt and quench on the learned potential PET-MAD-S 1.6 (with VASP's single points, to correct its pressure), 6 runs (100 to 102 atoms): 5,431 to 8,345 s each on 4 vCPUs (AMD EPYC).", "r²SCAN+rVV10 relaxation in VASP, 6 runs (100 to 102 atoms): 1,578 to 20,137 s each on 16 vCPUs (AMD EPYC, Intel Xeon).", "r²SCAN response to a field in VASP, 2 runs (100 to 102 atoms): 1,846 to 5,727 s each on 16 vCPUs (AMD EPYC, Intel Xeon).", "a step, with no result, 2 runs: 3,168 to 3,882 s each on 16 vCPUs (AMD EPYC).", "r²SCAN+rVV10 elastic constants in VASP, 4 runs (100 to 102 atoms): 3,069 to 8,630 s each on 16 vCPUs (AMD EPYC).", "HSE06 levels in VASP, 3 runs (100 to 102 atoms): 366 to 423 s each on 16 vCPUs (AMD EPYC).", "r²SCAN optical spectrum in VASP, 3 runs (100 to 102 atoms): 943 to 1,550 s each on 16 vCPUs (AMD EPYC).", "r²SCAN+rVV10 force constants in VASP (100 atoms): 1,470 s on 16 vCPUs (AMD EPYC).", "r²SCAN response to a field in VASP, with no result: 6,857 s on 16 vCPUs (Intel Xeon)."]}